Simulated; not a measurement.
{"material": "amorphous Hf₈₈Si₁₂ oxynitride with 50% N", "nominal_atomic_percent": {"Hf": 33.85, "N": 30.77, "O": 30.77, "Si": 4.62}, "how_its_cells_were_made": "The learned potential PET-MAD-S 1.6 cooled 6 melts of about 102 atoms (starting temperature 4300 to 4500 K) at 95 to 99 K/ps, with its pressure corrected to DFT's, to 45% of their starting temperature, and then to 300 K in a few ps. VASP, in r²SCAN+rVV10 without spin, then relaxed each glass's atoms and volume at 0 K. Springs kept the hot anions from pairing. So fast a quench leaves more disorder than a real glass has, and the composition may really crystallise or unmix.", "cell": "Number 5 of 6. One cell's values scatter about the glass's.", "atoms_in_the_cell": {"Hf": 35, "N": 32, "O": 32, "Si": 5}, "structure": {"method": "A learned potential's quench, last relaxed in r²SCAN+rVV10 by our DFT code.", "cubic_cell_side_angstrom": 10.904, "positions_angstrom": {"Hf": [[2.86, 9.14, 8.83], [4.73, 6.41, 9.21], [10.66, 6.14, 10.2], [7.0, 5.86, 5.58], [0.74, 3.64, 1.44], [3.91, 1.56, 2.53], [9.08, 5.71, 3.02], [4.44, 0.97, 9.02], [7.5, 10.33, 8.4], [9.76, 0.92, 1.78], [4.89, 8.73, 6.4], [3.84, 5.02, 4.18], [1.05, 6.44, 3.99], [6.9, 1.98, 0.76], [1.33, 3.08, 4.44], [1.95, 0.67, 0.05], [6.61, 7.93, 3.03], [5.0, 3.91, 7.23], [7.78, 7.69, 10.86], [5.36, 9.9, 0.59], [9.28, 2.81, 4.21], [9.71, 2.0, 9.44], [6.39, 3.04, 3.99], [3.07, 8.92, 3.06], [0.27, 8.67, 1.81], [10.35, 4.68, 6.5], [9.54, 8.9, 4.39], [2.45, 6.09, 6.82], [10.36, 9.37, 9.64], [10.59, 0.73, 6.66], [7.73, 4.51, 8.47], [7.24, 0.22, 5.01], [3.49, 3.59, 10.62], [3.88, 0.73, 5.71], [2.03, 3.12, 7.85]], "N": [[10.78, 2.64, 5.83], [10.12, 7.86, 0.25], [3.87, 7.51, 7.73], [3.61, 10.42, 10.32], [4.75, 3.53, 2.66], [0.47, 6.51, 6.09], [10.31, 7.35, 3.1], [1.51, 5.24, 0.18], [5.49, 0.71, 1.54], [5.41, 1.16, 4.46], [3.01, 6.71, 4.91], [2.68, 2.02, 9.5], [4.02, 10.36, 7.6], [9.78, 4.7, 1.2], [1.08, 8.92, 4.14], [6.85, 4.23, 1.21], [4.25, 5.52, 0.54], [2.62, 4.15, 5.9], [7.92, 4.45, 4.2], [3.56, 9.62, 5.03], [6.62, 10.03, 6.61], [0.05, 2.24, 2.93], [6.09, 5.65, 7.77], [3.52, 4.65, 8.6], [8.44, 5.78, 10.04], [9.34, 0.27, 8.35], [5.48, 4.39, 5.31], [10.6, 4.74, 4.27], [8.07, 1.89, 2.64], [2.1, 7.42, 1.94], [2.54, 2.39, 1.19], [0.1, 7.59, 8.7]], "O": [[7.75, 2.14, 5.42], [1.19, 10.23, 9.08], [6.5, 2.93, 8.02], [7.71, 6.74, 1.8], [2.77, 1.66, 4.28], [0.21, 10.41, 0.5], [1.66, 8.65, 6.87], [2.99, 7.47, 10.23], [0.46, 1.87, 8.25], [9.42, 3.5, 8.06], [2.71, 10.59, 2.03], [7.18, 9.13, 1.21], [8.17, 3.24, 10.26], [5.85, 7.53, 5.07], [6.23, 0.1, 9.78], [1.51, 0.13, 6.03], [0.85, 4.79, 8.02], [7.59, 9.51, 3.86], [8.58, 0.9, 0.1], [8.57, 5.56, 6.85], [0.04, 2.14, 0.16], [8.37, 8.8, 9.24], [4.88, 8.71, 2.27], [9.38, 0.15, 5.13], [2.02, 4.61, 3.11], [3.9, 2.11, 7.21], [5.39, 6.05, 2.94], [5.19, 2.59, 10.42], [9.91, 10.03, 2.7], [5.89, 7.84, 10.14], [8.21, 7.12, 4.42], [9.99, 8.89, 6.43]], "Si": [[1.88, 9.53, 5.48], [2.7, 6.44, 0.61], [0.16, 7.85, 7.05], [5.38, 4.9, 1.73], [8.29, 4.58, 0.38]]}}, "density": {"method": "The volume that VASP's r²SCAN+rVV10 gave after the learned potential's quench.", "known_error": "It was 4% from the measured density (root mean square) in 45 oxide glasses and dense films.", "g_per_cm3": 9.41}, "thermal_conductivity": {"method": "Calculated by the harmonic theory of Allen and Feldman, in r²SCAN+rVV10 without spin, by our plane-wave PAW DFT code. That relaxed the cell's atoms again at its volume, to 0.003 eV/Å, and found its force constants by perturbation theory, at 500 eV and Γ. They were interpolated to 4×4×4 wavevectors, with the long-ranged forces of the Born charges. A mode's diffusivity sums its couplings to the others by the heat flux, and we gave that sum's delta function a Gaussian's standard deviation of 1.2 meV, which is four spacings of the lower half of the modes. The modes have Bose–Einstein statistics, and the structure is frozen at every temperature. Anharmonicity, the long free paths of sound waves, any electrons' heat and a film's interfaces are left out.", "known_error": "It usually reads low, and it failed its check on films. For about 55 bulk oxide glasses at room temperature, it gave a median 0.8 of the measured value, and 0.65 to 1.1 for eight in ten. About a quarter of those were measured as diffusivities, which we multiplied by our own heat capacities. For 19 oxide and nitride films the median was 0.8 too, but that range was 0.5 to 1.6, and it predicted the changes between one laboratory's films no better than assuming none. In–Zn and In–Ga–Zn oxides read 0.45 to 0.75, and no oxide of Hf or Zr could be checked. Other temperatures are nearly unchecked, and the cold values can be much lower still, as Si₃N₄'s was at 100 K.", "at_300_k_w_per_m_k": 0.782, "along_x_y_and_z_at_300_k_w_per_m_k": [0.837, 0.738, 0.77], "by_temperature_w_per_m_k": {"100 K": 0.382, "150 K": 0.52, "200 K": 0.633, "250 K": 0.718, "300 K": 0.782, "400 K": 0.863, "500 K": 0.91, "600 K": 0.938}}, "dielectric_response": {"method": "Perturbation theory in r²SCAN+rVV10 by our DFT code, on a shifted 2×2×2 mesh, with the ions' part from the harmonic modes at Γ. One soft mode can dominate that part in a cell.", "known_error": "These weren't themselves checked against measurements. In 356 oxide cells both constants were a median 2% above those of a method in VASP, whose static constant erred by about 25% against measured oxides. That one was 1.6 to 1.8 times too high for five of nine films with much La or Zr, and only 0.4 to 0.6 of the four highest measured constants, those of Nb₂O₅, SrTa₂O₆, LaLuO₃ and a bismuth borate.", "electronic_dielectric_constant": 5.74, "static_dielectric_constant": 23.4, "mean_born_charges_e": {"Hf": 4.89, "N": -3.23, "O": -2.65, "Si": 3.42}}, "run_times": ["r²SCAN+rVV10 relaxation, perturbation theory with a field and Allen–Feldman sums in our DFT code (104 atoms): 1,093 s on 16 vCPUs (Intel Xeon)."]}